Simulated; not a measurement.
{"formula": "Y2ZnS4", "space_group": "Pnma", "property": "point defect", "of": {"defect": "S on Zn's site"}, "method": {"name": "r²SCAN supercell at one k-point, searched from several starting structures in PBEsol, corrected for its size, and set against HSE06's band edges", "program": "VASP 6.6.1, with our DFT code for the band edges and the permittivity, and pydefect 0.10.1 for the correction", "known_error": "This sort of defect wasn't checked systematically, but donors' levels deeper than 0.1 eV were 0.4 eV from measured ones on average, and anion vacancies' 0.6 eV, and localised holes were up to 0.8 eV too deep; formation energies were 0.5 eV off for Schottky and Frenkel pairs, nearly all in halides, and a like calculation of neutral oxygen vacancies was 0.8 eV off."}, "notes": ["Charges from +4 to −2 were calculated, in a supercell of 56 atoms whose images lie 10.1 Å apart. There, at one mean-value k-point, away from Γ, VASP relaxed 30 defect structures with PBEsol, and then, with r²SCAN, the best at each charge that the defect held. A relaxation stops, often at its first step in the second functional, once it is predicted to gain under 4 meV more in the first or 8 meV in the second, and that gain is counted. One that runs out of steps may have up to 50 meV left. The size correction (after Kumagai and Oba) uses a static permittivity of 11.8 to 14.0 by axis.", "The remaining notes are on the crystal's structure and ground state.", "The gap in r²SCAN is typically 20 to 30% too narrow, by our tests."], "caution": "The crystal's structure or ground state is in some doubt; see the notes after the results.", "values": {"host_band_gap_eV": 3.38, "stable_charges": [2, 1, 0, -1, -2], "transition_levels": [{"charges": "+2/+1", "above_valence_band_eV": 0.75, "below_conduction_band_eV": 2.63}, {"charges": "+1/0", "above_valence_band_eV": 0.98, "below_conduction_band_eV": 2.41}, {"charges": "0/-1", "above_valence_band_eV": 1.3, "below_conduction_band_eV": 2.09}, {"charges": "-1/-2", "above_valence_band_eV": 1.43, "below_conduction_band_eV": 1.95, "kind": "hole localised at the defect"}], "formation_energy_with_fermi_level_at_valence_band_top_eV": {"+4": 0.83, "+2": 0.04, "+1": 0.8, "0": 1.77, "-1": 3.07, "-2": 4.5}, "formation_energy_with_fermi_level_in_mid_gap_eV": 1.12, "growth_for_these_energies": {"favours_the_defect": "most", "chemical_potentials_from_elements_at_0_K_eV": {"S": 0.0, "Zn": -1.96}, "in_equilibrium_with": ["the phases into which the crystal would decompose, in its place", "elemental S", "solid ZnS from the Materials Project"]}, "opposite_growth": {"chemical_potentials_from_elements_at_0_K_eV": {"S": -1.96, "Zn": 0.0}, "in_equilibrium_with": ["the phases into which the crystal would decompose, in its place", "elemental Zn", "solid ZnS from the Materials Project"], "adds_to_formation_energy_eV": 3.93}, "unpaired_electrons": {"+2": 0, "+1": 1, "0": 0, "-1": 1, "-2": 0}, "capture_of_a_carrier": {"charge_before": -1, "captures": "electron", "zero_phonon_line_eV": 1.95, "relaxation_energy_eV": 0.72, "mean_phonon_energy_meV": 25, "huang_rhys_factor": 29.5, "classical_barrier_to_nonradiative_capture_eV": 0.52, "emission_peak_if_radiative_eV": 1.23, "emission_width_at_300_K_eV": 0.47}}, "structure": {"cell": {"a": 13.518, "b": 7.892, "c": 6.306}, "sites": [["Y", "4a", 0, 0, 0], ["Y", "4c", 0.2336, 0.25, 0.4947], ["Zn", "4c", 0.4081, 0.25, 0.912], ["S", "4c", 0.0687, 0.25, 0.7414], ["S", "4c", 0.4096, 0.25, 0.2738], ["S", "8d", 0.1679, 0.5158, 0.2463]], "relaxed_in": "r²SCAN", "starting_structure": "a calculated one from the Materials Project"}, "ground_state": {"method": "r²SCAN", "program": "our DFT code", "energy_above_hull_meV_per_atom": 17, "magnetic_order": "none"}, "notes_on_the_results": {"notes": ["Aligned by the mean electrostatic potential, HSE06's valence-band top lies 0.39 eV below r²SCAN's, and its conduction-band bottom 0.21 eV above r²SCAN's, whose gap is 2.78 eV with the supercell's settings. Unless it is said below, a deep level stays put while those edges move, so its depth changes by that edge's shift.", "At the level (−1/−2) the hole is localised on and around one S (one with 1 S neighbour). Its energy is taken from the orbital that it empties, in the distorted cell with that orbital filled, since r²SCAN would spread it out, and moves with the valence-band top from r²SCAN to HSE06.", "At a charge of +2, it has 3 S at 2.08 to 2.12 Å, where Zn had 4 S at 2.28 to 2.38 Å (of which 1 S is now 3.79 Å away), and lies 1.4 Å off the site. At a charge of +1, with one unpaired electron and 63% of the atoms' spin on two S, it has 2 S at 2.07 Å, where Zn had 4 S at 2.28 to 2.38 Å (of which 2 S are now 2.60 to 3.68 Å away), and lies 1.3 Å off the site. At a charge of 0, it has 2 S at 2.15 Å, where Zn had 4 S at 2.28 to 2.38 Å (of which 2 S are now 2.70 to 3.45 Å away), and lies 0.9 Å off the site. At a charge of −2, it has 1 S at 2.10 Å, where Zn had 4 S at 2.28 to 2.38 Å (of which 3 S are now 3.09 to 3.56 Å away), and lies 1.6 Å off the site, and one S atom has moved 1.2 Å away from the defect's site. At a charge of −1 the defect has the localised hole. 44% of its orbital is on one S, with 25% on another S nearby. The first S's bond to S, of 2.10 Å, shortens by 0.06 Å.", "At a charge of +4 it or the atoms near it can rearrange, but the best such structure that was found misses being stable by 0.78 eV where it comes nearest: it has 4 S at 2.01 to 2.07 Å, where Zn had 4 S at 2.28 to 2.38 Å.", "These energies put the crystal 17 meV per atom above its competing phases of other formulas, which is within the functional's error, so it is taken as level with them, which narrows the chemical potentials' range or fixes them.", "At a charge of −1 the defect can capture an electron from the conduction-band bottom, which frees 1.95 eV. The atoms then move, by 4.7 amu^½ Å in mass-weighted distance, and give 0.72 eV to phonons, so the emission peaks at 1.23 eV. Of that relaxation, 0.20 eV is the correction for the cell's size, mostly for the ions' polarisation beyond it. The motion and its forces are only those within the cell. By the forces that set off that motion, the phonons' mean energy is 25 meV, and so the Huang–Rhys factor is 30. That makes the band 0.31 eV wide at half its height in the cold, and 0.47 eV at 300 K. The two states' parabolas cross 0.52 eV up, which is the classical barrier to capture without light. Any error in HSE06's gap passes into these energies. Stiff modes rule the phonons' mean energy, so the Huang–Rhys factor is a lower bound. In our tests in GaN, this method's emission peaks were 0.15 to 0.9 eV too low.", "With the Fermi level less than 1.13 eV below the conduction-band bottom its energy is below zero, so it would form until it had pushed the Fermi level back.", "The size correction reaches 2.4 eV, so the energy at a charge of +4 is less sure. The charges +1 and −1 are stable by 0.11 eV at most, which is within this method's error, so they may not all be stable. Only the nearest neighbours are listed, so longer bonds may be left out. HSE06 often makes so wide a gap too narrow, by a few tenths of an eV or, in the widest, by over 2 eV, so levels may lie further from one edge or both than is given, and one just inside the true gap may be missed. The edges' error also passes into the formation energies of charged states, and of those with a shallow or localised carrier.", "The remaining notes are on the crystal's structure and ground state.", "Learned potentials relaxed some other structures of this formula and put them higher, and DFT didn't calculate them, so one may still be lower."]}, "run_times": {"this_property": ["Our DFT code, r²SCAN single point (28 atoms, 18 k-points): 12 s on 4 vCPUs (AMD EPYC 9R45).", "Our DFT code, HSE06 single point (28 atoms, 18 k-points): 1.9 min on 32 vCPUs (AMD EPYC).", "Our DFT code, r²SCAN single point with band energies (28 atoms, 32 k-points, bands at 4 k-points): 35 s on 4 vCPUs (Intel Xeon 6975P-C).", "Our DFT code, r²SCAN DFPT Γ-point phonons, permittivity and Born charges with their ground state (28 atoms, 24 k-points, further k-points of its own for the field's response): 6.5 min on 16 vCPUs (AMD EPYC).", "pydefect, finite-size charge corrections, 38 runs: 2 to 4 s each on 4 vCPUs, summing to 88 s.", "Its runs, timed or not, include those on the perfect crystal, and any on an element, but not those behind its hull of competing phases."]}}